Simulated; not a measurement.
{"formula": "C18H12F4MnN2O6", "space_group": "P-1", "property": "refractive index and optical absorption", "method": {"name": "r²SCAN+rVV10 by independent particles, moved to HSE06's gap, without excitons, local fields, phonons or spin–orbit coupling", "program": "dft", "known_error": "We have no test on magnets, and in our tests on 54 other crystals with direct gaps over 1.2 eV, it missed the refractive index measured below the gap by 3% on average."}, "notes": ["The onsets share the error of HSE06's gap. We have no test on such magnets, and in our tests on 44 magnetic insulators of 3d metals HSE06 missed the measured gap by 0.7 eV on average.", "Coordinates of k are in the reciprocal axes of the conventional cell.", "The remaining notes are on the crystal's structure and ground state.", "Without a U, the gap in r²SCAN+rVV10 of a compound with moments on an open d shell can be several times too narrow.", "r²SCAN+rVV10 can choose the wrong magnetic order, or give one to a crystal that really has none."], "caution": "Some of these results are doubtful; see the notes after them.", "values": {"refractive_index_at_long_wavelengths": 1.74, "electronic_permittivity": 3.02, "refractive_index_at_589_nm": 1.78, "refractive_index_at_589_nm_by_polarisation": {"at 22° from a": 1.57, "at 32° from c": 1.85, "at 29° from b": 1.89}, "birefringence_at_long_wavelengths": 0.282, "birefringence_at_589_nm": 0.315, "abbe_number": 26, "onset_of_direct_absorption_at_1_per_μm_eV": 4.29, "onset_above_band_gap_eV": 1.46, "onset_of_direct_absorption_at_10_per_μm_eV": 4.61, "direct_absorption_at_589_nm_per_μm": 0, "efficiency_of_an_ideal_solar_cell_0.5_μm_thick_by_direct_absorption_percent": 1.1}, "structure": {"cell": {"a": 6.893, "b": 7.869, "c": 8.135, "alpha": 93.4, "beta": 109.57, "gamma": 87.85}, "sites": [["N", "2i", 0.0023, 0.1905, 0.8024], ["H", "2i", 0.128, 0.7692, 0.6283], ["H", "2i", 0.1245, 0.3757, 0.9958], ["H", "2i", 0.1276, 0.5972, 0.8002], ["H", "2i", 0.1264, 0.9723, 0.412], ["H", "2i", 0.3428, 0.868, 0.9012], ["H", "2i", 0.3866, 0.9336, 0.0928], ["Mn", "1a", 0, 0, 0], ["C", "2i", 0.0009, 0.436, 0.5632], ["C", "2i", 0.0695, 0.7289, 0.4917], ["C", "2i", 0.0677, 0.8454, 0.3702], ["C", "2i", 0.0703, 0.3484, 0.8561], ["C", "2i", 0.0717, 0.4731, 0.7437], ["C", "2i", 0.3676, 0.1977, 0.267], ["C", "2i", 0.4343, 0.3548, 0.3871], ["C", "2i", 0.4616, 0.3518, 0.5635], ["C", "2i", 0.4738, 0.5056, 0.3254], ["O", "2i", 0.1779, 0.1673, 0.2147], ["O", "2i", 0.285, 0.8703, 0.9959], ["O", "2i", 0.5049, 0.1115, 0.2307], ["F", "2i", 0.4258, 0.2083, 0.6282], ["F", "2i", 0.4511, 0.5137, 0.1561]], "relaxed_in": "r²SCAN+rVV10", "starting_structure": "a measured one from the Crystallography Open Database"}, "ground_state": {"method": "r²SCAN+rVV10", "program": "dft", "energy_above_hull_meV_per_atom": 283, "magnetic_order": "ferromagnetic", "kind_of_order_is_decided_in_this_method": false}, "notes_on_the_results": {"notes": ["Every transition is moved up by 1.57 eV, which makes the least direct gap 2.87 eV, as in HSE06. The band gap in HSE06 is 2.83 eV, and without phonons nothing is absorbed between the two.", "The transition across r²SCAN+rVV10's least direct gap, at the zone-boundary point k = (0, 0.5, −0.5), is forbidden or nearly so: its Kane energy 2|p|²/m is under 0.01 eV. The first transition at that point whose mean Kane energy is 1 eV or more lies 2.42 eV higher.", "Direct absorption that is under 1 per μm, but can still matter in a thick piece, begins at the least direct gap of 2.87 eV.", "Some polarisation reaches 1 per μm at 3.08 eV, but from 3.31 to 4.03 eV none does, and only at 4.62 eV do they all. The first polarisation lies at 41° from b and the last at 22° from a, 84° apart. In between, the strongest absorption falls back to 0.00 per μm, at 3.52 eV.", "Up to 10 eV, the mean ε₂, smoothed by 0.1 eV, has 7 peaks, of which the lowest in energy and the most prominent are 1.2 at 4.7 eV, 4.8 at 5.6 eV, 4.0 at 6.9 eV and 2.8 at 8.5 eV.", "Sunlight (AM1.5G) offers 2.9 mA/cm² above the band gap of 2.83 eV, of which a film 500 nm thick on a mirror, with no reflection at its front, absorbs 0.5. With only the radiative loss of a perfect absorber with that gap, a film's efficiency would be 1.1%. That is as uncertain as the absorption near the edge.", "The shift exceeds the gap that it corrects, so the strength of the absorption near the edge is uncertain. Where that absorption is strong, the index is uncertain too, even at long wavelengths. In a magnet one shift for all transitions is crude, and those within an ion's own shell, which colour many such crystals, are missing. Local fields would lower the index and the absorption most for light polarised perpendicular to its layers. In our tests on four layered semiconductors, that index less the one within the layers was 0.2 to 0.6 too high, so a large birefringence may be half the real one, and a small one many times too small or of the wrong sign.", "A weaker band lies below the main absorption, and the onset at 1 per μm may be either's.", "The remaining notes are on the crystal's structure and ground state.", "Its volume ends 10% smaller than in the measured structure from which it began. The calculation leaves out thermal and zero-point expansion.", "The magnetic order is undecided, since the lowest states are too close to rank with confidence."]}, "run_times": {"this_property": ["HSE06 single point with band energies (43 atoms, 3×3×3 k-mesh, bands at 9 k-points, spin-polarised): 1.9 min on 16 vCPUs (AMD EPYC).", "r²SCAN+rVV10 single point with independent-particle optics, 2 runs (43 atoms, 120 k-points, spin-polarised): 2.4 min (1 k-point for the optics, 57 empty bands) and 30 min (107 empty bands, k·p interpolation between the k-points) on 16 vCPUs (AMD EPYC).", "Together these used 9.1 vCPU-hours."]}}